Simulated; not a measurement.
{"formula": "CsNaU2O7", "space_group": "P4/mmm", "property": "band gap", "method": {"name": "HSE06, without phonons or spin–orbit coupling, but for the values that name the coupling", "program": "dft", "known_error": "In our three tests on gaps that end in an empty f level, HSE06 without spin–orbit coupling lay 0 to 1.1 eV above the measured optical gap."}, "notes": ["The change that spin–orbit coupling makes to the gap is from HSE06 made self-consistent with it."], "values": {"band_gap_eV": 3.57, "gap_type": "indirect", "valence_top_at": "Γ", "conduction_bottom_at": "M", "least_direct_gap_eV": 3.73, "least_direct_gap_at": "Γ", "band_gap_with_spin_orbit_eV": 2.85, "least_direct_gap_with_spin_orbit_eV": 3.25}, "structure": {"cell": {"a": 4.237, "c": 10.924}, "sites": [["Cs", "1a", 0, 0, 0], ["Na", "1b", 0, 0, 0.5], ["U", "2h", 0.5, 0.5, 0.3085], ["O", "1d", 0.5, 0.5, 0.5], ["O", "2h", 0.5, 0.5, 0.1363], ["O", "4i", 0, 0.5, 0.325]], "relaxed_in": "r²SCAN", "starting_structure": "a calculated one from the Alexandria database"}, "ground_state": {"method": "r²SCAN", "program": "dft", "energy_above_hull_meV_per_atom": 56, "band_gap_eV": 1.91, "band_gap_with_spin_orbit_eV": 1.36, "magnetic_order": "none"}, "run_times": {"this_property": ["HSE06 single point, 2 runs (11 atoms): 21 s (16 k-points) and 38 s (64 k-points) on 16 vCPUs (Intel Xeon).", "HSE06+SOC single point (11 atoms, 16 k-points): 39 s on 16 vCPUs (AMD EPYC).", "Together these used 26 vCPU-minutes."]}}